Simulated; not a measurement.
{"formula": "Ag3NbF8", "space_group": "C222", "property": "effective masses", "method": {"name": "r²SCAN+rVV10 without spin–orbit coupling or phonons, as the bare bands' conductivity masses, averaged over each edge's carriers at 300 K", "program": "The DFT code and BoltzTraP2 26.3.1"}, "notes": ["A carrier's mass is the harmonic mean over directions.", "The distance to the next band is the least at one k-point, among the states within 0.1 eV of the edge.", "A density-of-states mass gives the effective density of states at 300 K, and can lie under the conductivity mass where a band isn't parabolic.", "Values are capped at 50 mₑ. A heavier mass is only rough, and the interpolation's noise can make it far too light.", "Coordinates of k are in the reciprocal axes of the conventional cell.", "The remaining notes are on the crystal's structure and ground state.", "r²SCAN+rVV10 puts Cu's and Ag's filled d levels too high, so such a compound's gap is typically 1 to 2 eV too narrow, and can close."], "caution": "Some of these results are doubtful; see the notes after them.", "structure": {"cell": {"a": 5.571, "b": 10.336, "c": 7.751}, "sites": [["Ag", "2a", 0, 0, 0], ["Ag", "4k", 0.25, 0.25, 0.7786], ["Nb", "2d", 0, 0, 0.5], ["F", "4g", 0, 0.2019, 0], ["F", "4h", 0, 0.1861, 0.5], ["F", "8l", 0.2392, 0.0131, 0.6741]], "relaxed_in": "r²SCAN+rVV10", "starting_structure": "a calculated one from the Alexandria database"}, "values": {"electron_mass_mₑ": 13, "electron_masses_by_direction_mₑ": {"along b": 10, "along a": 12, "along c": 19}, "electron_density_of_states_mass_mₑ": 8.0, "effective_density_of_conduction_states_at_300_K_per_cm3": 5.7e+20, "conduction_bottom_at": "zone-boundary point k = (0, 1, 0.5)", "distance_to_the_next_conduction_band_eV": 0.04, "hole_mass_mₑ": 2.7, "hole_masses_by_direction_mₑ": {"along a": 1.6, "along c": 2.1, "along b": "over 50"}, "hole_density_of_states_mass_mₑ": 5.6, "effective_density_of_valence_states_at_300_K_per_cm3": 3.3e+20, "valence_top_at": "zone-boundary point k = (0, 1, 0)", "distance_to_the_next_valence_band_eV": 0.15}, "ground_state": {"method": "r²SCAN+rVV10", "program": "dft", "energy_above_hull_meV_per_atom": 144, "magnetic_order": "none"}, "notes_on_the_results": {"notes": ["Holes, whose edge lies at the zone-boundary point k = (0, 1, 0): 1.62 mₑ along a, 2.08 along c and 2000 along b, with a harmonic mean of 2.73. Their density-of-states mass, with all bands and valleys, is 5.59 mₑ. At the edge's own wavevector, the next band lies 0.48 eV lower. Among the states within 0.1 eV of the edge, that vertical distance falls to about 0.15 eV.", "HSE06 puts the valence top at Γ, so the holes' masses may differ from these.", "The gap of these bands, 1.74 eV, is well under HSE06's with spin–orbit coupling, 2.95, so their edges may be other states than the real ones, or have other shapes.", "The remaining notes are on the crystal's structure and ground state.", "Started from a learned potential's guess instead, DFT relaxes the crystal into another form, with space group C222 and 16.50 Å³ per atom, which is 9 meV per atom lower, and which the energy above the hull doesn't count."], "on_the_method": {"known_error": "We have no test on bands as narrow as its electrons', whose masses depend strongly on the functional, and whose real carriers often hop as small polarons."}}, "run_times": {"this_property": ["r²SCAN+rVV10 single point with band energies, 5 runs (12 atoms, 48 k-points): from 10 s (bands at 52 k-points) to 22 s (bands at 320 k-points) on 16 vCPUs (AMD EPYC), summing to 75 s.", "BoltzTraP2, band interpolation and Boltzmann transport (12 atoms, 6 bands, 378 irreducible k-points): 6 s on 4 vCPUs (AMD EPYC).", "Together these used 20 vCPU-minutes."]}}